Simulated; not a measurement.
{"formula": "FrIF4", "space_group": "I4/mcm", "property": "refractive index and optical absorption", "method": {"name": "r²SCAN by independent particles, moved to HSE06's gap, without excitons, local fields, phonons or spin–orbit coupling", "program": "dft", "known_error": "In our tests on 54 crystals with direct gaps over 1.2 eV, it missed the refractive index measured below the gap by 3% on average, while Abbe numbers were about a quarter too high, and absorption near the edge was often only half the measured."}, "notes": ["Local fields, which are strong in a molecule or a molecular ion, would lower the index most along its bonds, and can halve the birefringence. If p, d or f levels of I form a band edge, spin–orbit coupling mixes them, which can brighten a weak or forbidden transition, though not one that parity forbids, and can shrink the spread between polarisations.", "The onsets rest on HSE06's gap, which is too narrow in such halides, and leave out excitons, which lower a real edge and so take back part of that error. In our tests on five, that gap lay from 1.5 eV under the measured edge of absorption to 0.3 above it.", "Coordinates of k are in the reciprocal axes of the conventional cell.", "The remaining notes are on the crystal's structure and ground state.", "Nearly all the compounds of Fr from which the hull is built are copies of like elements' compounds, so a missing competing phase is likelier than usual.", "The gap of a halide in r²SCAN is typically 25 to 35% too narrow, by our tests."], "values": {"refractive_index_at_long_wavelengths": 1.58, "electronic_permittivity": 2.5, "refractive_index_at_589_nm": 1.6, "refractive_index_at_589_nm_by_polarisation": {"across c": 1.57, "along c": 1.68}, "birefringence_at_long_wavelengths": 0.102, "birefringence_at_589_nm": 0.11, "abbe_number": 38, "onset_of_direct_absorption_at_1_per_μm_eV": 5.04, "onset_above_band_gap_eV": 0.44, "onset_of_direct_absorption_at_10_per_μm_eV": 6.55, "direct_absorption_at_589_nm_per_μm": 0, "efficiency_of_an_ideal_solar_cell_0.5_μm_thick_by_direct_absorption_percent": 0.0}, "structure": {"cell": {"a": 6.953, "c": 12.525}, "sites": [["Fr", "4a", 0, 0, 0.25], ["I", "4d", 0, 0.5, 0], ["F", "16l", 0.1461, 0.6461, 0.1154]], "relaxed_in": "r²SCAN", "starting_structure": "a guess, made by putting other elements into another crystal's structure, with its cell estimated from like compounds, by learned potentials and a fit to DFT's volumes"}, "ground_state": {"method": "r²SCAN", "program": "dft", "energy_above_hull_meV_per_atom": 0, "magnetic_order": "none"}, "notes_on_the_results": {"notes": ["Every transition is moved up by 1.03 eV, which makes the least direct gap 4.67 eV, as in HSE06. The band gap in HSE06 is 4.60 eV, and without phonons nothing is absorbed between the two.", "The transition across r²SCAN's least direct gap, at the zone-boundary point k = (0, 0, 1), is forbidden or nearly so: its Kane energy 2|p|²/m is under 0.01 eV. The first transition at that point whose mean Kane energy is 1 eV or more lies 1.59 eV higher.", "Direct absorption that is under 1 per μm, but can still matter in a thick piece, begins at the least direct gap of 4.67 eV.", "Some polarisation reaches 1 per μm at 5.03 eV, and each has done so by 6.26 eV. But they don't all reach it at once until 6.50 eV. By axis, it is first reached at 5.03 eV across c and 6.25 eV along c.", "Up to 12 eV, the mean ε₂, smoothed by 0.1 eV, has 5 peaks, of which the lowest in energy and the most prominent are 0.19 at 5.2 eV, 7.8 at 6.9 eV, 1.7 at 8.0 eV and 4.4 at 9.2 eV.", "Spin–orbit coupling, which is left out, narrows the band gap by 0.06 eV, but hardly changes the least direct one."]}, "run_times": {"this_property": ["HSE06 single point with band energies (12 atoms, 16 k-points, bands at 3 k-points): 8 s on 16 vCPUs (AMD EPYC).", "r²SCAN single point with independent-particle optics, 2 runs (12 atoms, 75 k-points): 10 s (1 k-point for the optics, 28 empty bands) and 4.2 min (56 empty bands, k·p interpolation between the k-points) on 4 vCPUs (AMD EPYC).", "Together these used 19 vCPU-minutes."]}}